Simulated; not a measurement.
{"formula": "Ba6Sr2RhPt", "space_group": "Fm-3m", "property": "relaxed structure and formation energy", "method": {"name": "r²SCAN", "program": "our DFT code", "known_error": "On alloys and other crystals with few anions or none in our tests, it missed measured formation enthalpies by 0.05 eV per atom and volumes by 1.5% on average. Its competing phases and elements may have used any of our builds. Put on one zero, their energies agreed within 0.13 meV per atom in nine of ten, but about one magnetic run in fifty ended in another state."}, "notes": ["A learned potential took the relaxation's first steps, and DFT finished it. No distortion of lower symmetry was looked for, except any that an order of spins or orbitals brings, so the crystal may be unstable against one.", "The values with spin–orbit coupling rest on a further run, with no atom moved. All the others leave it out. In our tests on six compounds, our DFT code and VASP differed by 0.01 eV per atom on average in the coupling's effect on the formation energy.", "The hull is built from a list of measured and predicted phases of these elements, in the same method. Most of those were relaxed by a learned potential and then loosely by DFT, which in a few left the potential's cell as it was.", "In our tests the cohesive energies of 22 transition metals missed by 0.4 eV per atom on average, and a compound carries its elements' errors in proportion.", "The states at the Fermi level are averaged over about 0.1 eV.", "The formation energy is relative to bcc Ba, fcc Sr (ferromagnetic in r²SCAN, unlike the real metal; the moments lower that metal by about 8 meV per Sr atom), fcc Rh and fcc Pt.", "Our list of phases has no other structure of this formula, so none was compared."], "structure": {"cell": {"a": 12.608}, "sites": [["Ba", "24e", 0.2472, 0, 0], ["Sr", "8c", 0.25, 0.25, 0.25], ["Rh", "4a", 0, 0, 0], ["Pt", "4b", 0.5, 0.5, 0.5]], "relaxed_in": "r²SCAN", "before_relaxation": {"source": "a calculated one from the Alexandria database", "space_group": "Fm-3m", "cell": {"a": 12.649}, "sites": [["Ba", "24e", 0.2476, 0, 0], ["Sr", "8c", 0.25, 0.25, 0.25], ["Rh", "4a", 0, 0, 0], ["Pt", "4b", 0.5, 0.5, 0.5]]}}, "values": {"formation_energy_eV_per_atom": -0.278, "energy_above_hull_meV_per_atom": 58, "cohesive_energy_eV_per_atom": 2.97, "band_gap_eV": 0.0, "states_at_fermi_level_per_eV_per_atom": 0.93, "unenhanced_sommerfeld_coefficient_mJ_per_K2_per_mol_of_atoms": 2.18, "density_g_per_cm3": 4.3, "volume_Å3_per_atom": 50.11, "magnetic_order": "none", "formation_energy_with_spin_orbit_eV_per_atom": -0.262, "band_gap_with_spin_orbit_eV": 0.0, "states_at_fermi_level_with_spin_orbit_per_eV_per_atom": 0.93, "dimensions_of_bonding": 3, "is_polar": false, "nearest_neighbours_Å": {"Ba–Rh": 3.12, "Ba–Pt": 3.19, "Ba–Sr": 4.46}, "neighbours": {"Ba": "1 Rh at 3.12 Å, 1 Pt at 3.19 Å (Rh–Ba–Pt 180°), 8 Ba (4 at 4.41 and 4 at 4.51 Å) and 4 Sr at 4.46 Å", "Sr": "12 Ba at 4.46 Å [cuboctahedron]", "Rh": "6 Ba at 3.12 Å [octahedron]", "Pt": "6 Ba at 3.19 Å [octahedron]"}, "lowest_mixture_of_other_formulas": [{"formula": "Ba4Rh", "space_group": "P3_121", "share_of_atoms": 0.375, "formation_energy_eV_per_atom": -0.199, "structure_is_by_analogy": true}, {"formula": "Sr4Pt", "space_group": "Cmce", "share_of_atoms": 0.25, "formation_energy_eV_per_atom": -0.469, "structure_is_from": "Alexandria"}, {"formula": "Ba3Pt", "space_group": "R-3", "share_of_atoms": 0.2, "formation_energy_eV_per_atom": -0.579, "structure_is_from": "our own calculations"}, {"formula": "Ba6Rh", "space_group": "Pnma", "share_of_atoms": 0.175, "formation_energy_eV_per_atom": -0.163, "structure_is_from": "Alexandria"}], "energy_above_that_mixture_meV_per_atom": 58}, "notes_on_the_results": {"notes": ["No lower state came from starting with parallel or opposed spins. The first, coarse run had moments, which died in the relaxation."]}, "run_times": {"relaxation_and_ground_state": ["The learned potential PET-MAD, first guess at the structure, which DFT may not use (10 atoms): 10 s on 4 vCPUs (Intel Xeon).", "Our DFT code, r²SCAN single point, 5 runs (10 atoms): from 8 s (4×4×4 k-mesh, light settings) to 24 s (4×4×4 k-mesh, spin-polarised, light settings) on 4 vCPUs (AMD EPYC), summing to 82 s.", "Our DFT code, r²SCAN single point (20 atoms, 32 k-points, spin-polarised, light settings): 23 s on 16 vCPUs (AMD EPYC).", "Our DFT code, r²SCAN relaxation, 3 runs (10 atoms): from 10 s (6×6×6 k-mesh, 2 steps) to 20 s (5×5×5 k-mesh, spin-polarised, 5 steps) on 16 vCPUs (AMD EPYC), summing to 46 s.", "Our DFT code, r²SCAN single point with band energies (10 atoms, 5×5×5 k-mesh, bands at 32 k-points): 21 s on 4 vCPUs (AMD EPYC).", "Our DFT code, r²SCAN single point with density of states (10 atoms, 4×4×4 k-mesh, 8×8×8 k-mesh for the density of states): 22 s on 4 vCPUs (AMD EPYC).", "Our DFT code, r²SCAN+SOC single point with density of states (10 atoms, 4×4×4 k-mesh, 8×8×8 k-mesh for the density of states): 23 s on 16 vCPUs (AMD EPYC).", "Together these used 34 vCPU-minutes."]}}